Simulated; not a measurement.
{"formula": "BaSrAg3", "space_group": "Cmcm", "property": "orbital make-up of the electronic states", "method": {"name": "r²SCAN, with Löwdin's projections of the states", "program": "our DFT code", "known_error": "In our tests on 61 crystals, our DFT code and VASP agreed within 0.05 eV on a centre and 1 point on a share nine times in ten, but another choice of orbitals often changes a share by 10 to 60% of itself, and typically moves a centre by 0.1 eV, or by 0.3 for an early metal's d and 0.7 for a metal's p."}, "notes": ["Our DFT code projects the states on free atoms' orbitals, made orthogonal by Löwdin's method, and our own script averages over energy, so counts and shares are approximate.", "A shell's centre is the mean energy of the middle 80% of its filled states, over all its element's atoms, and its marks are the means around their 10% and 90% points. Its count includes its share of the bonds, so a formally empty shell has one too.", "Energies are from the Fermi level, and states are counted down to −12 eV, or −17 for Ba 5p. A shell may have gaps between its marks, so its centre is a mean and needn't be a level. Weight in a distant band can pull a mark far out, and the centre too.", "Densities of states are of both spins, and are converged to about 5%, except beside narrow peaks and in dips. Those at the Fermi level are averaged over about 0.1 eV, so beside a steep edge they take in its tail.", "The empty d shells of Ba and Sr are projected on for the shares, and not for the counts.", "The d shells of Ba and Sr are wide enough to take in part of the neighbours' states, so their weight at the Fermi level can be too high.", "These states are calculated without spin–orbit coupling, which would split Ba 5p."], "caution": "Some of these results are doubtful; see the notes after them.", "values": {"filled_shells": {"Ba 5p": {"electrons_per_atom": 6.0, "centre_eV": -14.2, "lower_mark_eV": -14.3, "upper_mark_eV": -14.1}, "Ag 4d": {"electrons_per_atom": 9.9, "centre_eV": -4.93, "lower_mark_eV": -5.6, "upper_mark_eV": -4.2}}, "states_at_the_fermi_level_per_eV_per_atom": 0.47, "mean_states_per_eV_per_atom_in_ranges_from_the_fermi_level": {"−1.5 to 0 eV": 0.35, "−0.3 to 0 eV": 0.46, "0 to 0.3 eV": 0.48, "0 to 1.5 eV": 0.81}, "shares_at_the_fermi_level_percent": {"Ba 5d": 27, "Sr 4d": 26, "Ag 4d": 3, "the rest": 44}, "states_at_the_fermi_level_per_eV_per_atom_of_its_element": {"Ba 5d": 0.63, "Sr 4d": 0.6, "Ag 4d": 0.025}}, "structure": {"cell": {"a": 4.395, "b": 29.095, "c": 4.79}, "sites": [["Ba", "4c", 0, 0.0726, 0.25], ["Sr", "4c", 0, 0.7958, 0.25], ["Ag", "4c", 0, 0.379, 0.25], ["Ag", "4c", 0, 0.4754, 0.25], ["Ag", "4c", 0, 0.6743, 0.25]], "relaxed_in": "r²SCAN", "starting_structure": "a calculated one from the Alexandria database"}, "ground_state": {"method": "r²SCAN", "program": "our DFT code", "energy_above_hull_meV_per_atom": 7, "magnetic_order": "none"}, "notes_on_the_results": {"notes": ["Within 1.5 eV of the Fermi level the density of states, per eV and atom and averaged over about 0.1 eV, is highest (1.09) at +1.45 eV. Within 1.5 eV of the Fermi level it is lowest (0.22) at the lower end of that range.", "The rest of the states lies in shells that aren't named, such as most elements' outer s, or in no orbital, as between the atoms. At the Fermi level it is so large that the named shells are a poor description. Most metals' empty p shells aren't projected on, so their neighbours' counts and shares take in part of that weight."]}, "run_times": {"this_property": ["Our DFT code, r²SCAN single point with density of states, 2 runs (10 atoms, 8×8×8 k-mesh, 3,150-point k-mesh for the density of states): 81 to 88 s each on 16 vCPUs (AMD EPYC).", "Of these, the runs added for the analysis of the shells (methods run: r²SCAN) used 22 vCPU-minutes.", "Of these, the runs added for the analysis of the Fermi level (methods run: r²SCAN) used 23 vCPU-minutes.", "A calculation may also rest on runs that weren't added for it."]}}